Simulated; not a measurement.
{"formula": "AgGaCr2O8·2H2O", "space_group": "P-1", "property": "Bader charges", "method": {"name": "r²SCAN, with Bader's analysis of the density", "program": "our DFT code", "known_error": "In our tests on over 100 crystals, our DFT code's and VASP's mean charges of an element differed by 0.01 e in the median, and by about 0.3 e at most, in perchlorates, where our DFT code's match a calculation with all the electrons."}, "notes": ["Sites are numbered by element in the order of the structure's list, and are given only where an element's atoms differ by 0.05 e or more.", "A Bader charge is not an oxidation state: in a salt it's usually smaller, and in an alloy it also counts how the atoms share the space.", "Our own script averages the atoms' charges, and gives any maximum of the density on a bond between two like atoms of a non-metal or metalloid to those atoms.", "The remaining notes are on the crystal's structure and ground state.", "The gap in r²SCAN is typically 20 to 30% too narrow, by our tests."], "values": {"mean_charges_e": {"Ag": 0.84, "Ga": 2.1, "Cr": 2.2, "O": -1.0, "H": 0.66}, "charges_of_unlike_sites_e": {"O1": -1.26, "O2": -1.03, "O3": -0.85, "O4": -1.02, "O5": -0.84}, "mean_basin_volumes_Å3": {"Ag": 18.0, "Ga": 6.8, "Cr": 7.0, "O": 14.4, "H": 1.5}}, "structure": {"cell": {"a": 5.423, "b": 5.892, "c": 7.229, "alpha": 111.58, "beta": 90.4, "gamma": 116.31}, "sites": [["Ag", "1a", 0, 0, 0], ["Ga", "1b", 0, 0, 0.5], ["Cr", "2i", 0.4036, 0.7718, 0.1964], ["O", "2i", 0.1694, 0.3977, 0.5665], ["O", "2i", 0.2401, 0.0713, 0.7417], ["O", "2i", 0.2721, 0.486, 0.2281], ["O", "2i", 0.2837, 0.9813, 0.3377], ["O", "2i", 0.3138, 0.7028, 0.9624], ["H", "2i", 0.2358, 0.4702, 0.464], ["H", "2i", 0.2551, 0.5367, 0.7072]], "relaxed_in": "r²SCAN", "starting_structure": "a calculated one from the Open Quantum Materials Database"}, "ground_state": {"method": "r²SCAN", "program": "our DFT code", "energy_above_hull_meV_per_atom": 0, "magnetic_order": "none"}, "run_times": {"this_property": ["Our DFT code, r²SCAN single point with Bader charges (18 atoms, 224 k-points): 20 s on 16 vCPUs (Intel Xeon)."]}}